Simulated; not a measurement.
{"series": "Core levels after adsorption of BuPO3H2 on the close-packed faces of bare metals", "what_changes": "the metal", "about": "These values are gathered from the members' own records, and the series may have further members that aren't given here. A pair of members is compared in the methods that have both. The methods disagree on it if two put it in opposite orders, each by more than any stated margin, and it's otherwise too close to tell if one is within that margin. Signs are counted likewise. A percentage is null where the mean size is within the margin. Agreement between methods doesn't show that they're right.", "quantities": [{"quantity": "P 2p3/2 binding energy from the Fermi level, in eV", "methods_and_checks": ["Plane-wave PAW DFT in VASP 6.6.1, as the difference of total energies with and without a core hole, corrected on a surface for the hole's periodic images. Each functional takes the same structure, which r²SCAN+rVV10 in our DFT code relaxed, mostly from a learned potential's proposal. Each element's binding energies are tied to one measured line, so the functionals' agreement on their size shows little, and it's their changes between members that test them. The runs have a frozen core, and on our test molecules r²SCAN's 2p shifts of Al, Si, P and S were on average 6 to 7% larger than all-electron PySCF's, by up to 0.6 eV, and some metals' were off by as large a share or more. A small shift whose initial- and final-state parts nearly cancel can be off by a larger one. A member with unlike atoms of an element gives the sort that its note names. Unless the quantity names an element, that atom can be of another element from one member to the next, as the one that binds comes first. Outside metals each face has its own zero, its vacuum level, so a change of binding energy between faces includes that of their potentials, and spectra wouldn't show it as it stands. Members can differ in their site and coverage, and their own records have the known errors."], "members": [{"member": "bare Cu(111)", "note": "2p3/2 of P in BuPO3H2, bonded to 3 O and C; its sort is unchecked against measurements", "r²SCAN": 133.9, "RPBE": 133.7, "PBEsol": 133.53}, {"member": "bare Mo(110)", "note": "2p3/2 of P in BuPO3H2, bonded to 3 O and C; its sort is unchecked against measurements", "r²SCAN": 134.44, "RPBE": 134.21, "PBEsol": 134.09}, {"member": "bare Ru(0001)", "note": "2p3/2 of P in BuPO3H2, bonded to 3 O and C; its sort is unchecked against measurements", "r²SCAN": 133.92, "RPBE": 133.69, "PBEsol": 133.53}], "agreement": {"margin": 0.1, "all methods": {"on_each_member's_sign": {"agree": 3, "disagree": 0}, "on_each_pair's_order": {"agree": 2, "disagree": 0, "too_close_to_tell": 1}}, "RPBE against r²SCAN": {"on_each_member's_sign": {"agree": 3, "disagree": 0}, "on_each_pair's_order": {"agree": 2, "disagree": 0, "too_close_to_tell": 1}, "mean_difference": -0.22, "mean_absolute_difference_as_percent_of_the_mean_size": 0.2, "mean_absolute_difference_in_changes_between_members_as_percent_of_their_mean_size": 5.6}, "PBEsol against r²SCAN": {"on_each_member's_sign": {"agree": 3, "disagree": 0}, "on_each_pair's_order": {"agree": 2, "disagree": 0, "too_close_to_tell": 1}, "mean_difference": -0.37, "mean_absolute_difference_as_percent_of_the_mean_size": 0.3, "mean_absolute_difference_in_changes_between_members_as_percent_of_their_mean_size": 7.4}}}, {"quantity": "shift from free BuPO3H2's P bonded to 3 O and C, in eV", "methods_and_checks": ["Plane-wave PAW DFT in VASP 6.6.1, as the difference of total energies with and without a core hole, corrected on a surface for the hole's periodic images. Each functional takes the same structure, which r²SCAN+rVV10 in our DFT code relaxed, mostly from a learned potential's proposal. Each element's binding energies are tied to one measured line, so the functionals' agreement on their size shows little, and it's their changes between members that test them. The runs have a frozen core, and on our test molecules r²SCAN's 2p shifts of Al, Si, P and S were on average 6 to 7% larger than all-electron PySCF's, by up to 0.6 eV, and some metals' were off by as large a share or more. A small shift whose initial- and final-state parts nearly cancel can be off by a larger one. A member with unlike atoms of an element gives the sort that its note names. Unless the quantity names an element, that atom can be of another element from one member to the next, as the one that binds comes first. Outside metals each face has its own zero, its vacuum level, so a change of binding energy between faces includes that of their potentials, and spectra wouldn't show it as it stands. Members can differ in their site and coverage, and their own records have the known errors."], "members": [{"member": "bare Cu(111)", "note": "2p3/2 of P in BuPO3H2, bonded to 3 O and C; counted from free BuPO3H2's P bonded to 3 O and C; its sort is unchecked against measurements", "r²SCAN": -0.5, "RPBE": -0.67, "PBEsol": -0.58}, {"member": "bare Mo(110)", "note": "2p3/2 of P in BuPO3H2, bonded to 3 O and C; counted from free BuPO3H2's P bonded to 3 O and C; its sort is unchecked against measurements", "r²SCAN": -0.18, "RPBE": -0.33, "PBEsol": -0.2}, {"member": "bare Ru(0001)", "note": "2p3/2 of P in BuPO3H2, bonded to 3 O and C; counted from free BuPO3H2's P bonded to 3 O and C; its sort is unchecked against measurements", "r²SCAN": -0.28, "RPBE": -0.42, "PBEsol": -0.32}], "agreement": {"margin": 0.1, "all methods": {"on_each_member's_sign": {"agree": 3, "disagree": 0}, "on_each_pair's_order": {"agree": 2, "disagree": 0, "too_close_to_tell": 1}}, "RPBE against r²SCAN": {"on_each_member's_sign": {"agree": 3, "disagree": 0}, "on_each_pair's_order": {"agree": 2, "disagree": 0, "too_close_to_tell": 1}, "mean_difference": -0.153, "mean_absolute_difference_as_percent_of_the_mean_size": 47.9, "mean_absolute_difference_in_changes_between_members_as_percent_of_their_mean_size": 9.4}, "PBEsol against r²SCAN": {"on_each_member's_sign": {"agree": 3, "disagree": 0}, "on_each_pair's_order": {"agree": 2, "disagree": 0, "too_close_to_tell": 1}, "mean_difference": -0.0467, "mean_absolute_difference_as_percent_of_the_mean_size": 14.6, "mean_absolute_difference_in_changes_between_members_as_percent_of_their_mean_size": 18.7}}}, {"quantity": "O 1s binding energy from the Fermi level, in eV", "methods_and_checks": ["Plane-wave PAW DFT in VASP 6.6.1, as the difference of total energies with and without a core hole, corrected on a surface for the hole's periodic images. Each functional takes the same structure, which r²SCAN+rVV10 in our DFT code relaxed, mostly from a learned potential's proposal. Each element's binding energies are tied to one measured line, so the functionals' agreement on their size shows little, and it's their changes between members that test them. The runs have a frozen core, and on our test molecules r²SCAN's 2p shifts of Al, Si, P and S were on average 6 to 7% larger than all-electron PySCF's, by up to 0.6 eV, and some metals' were off by as large a share or more. A small shift whose initial- and final-state parts nearly cancel can be off by a larger one. A member with unlike atoms of an element gives the sort that its note names. Unless the quantity names an element, that atom can be of another element from one member to the next, as the one that binds comes first. Outside metals each face has its own zero, its vacuum level, so a change of binding energy between faces includes that of their potentials, and spectra wouldn't show it as it stands. Members can differ in their site and coverage, and their own records have the known errors."], "members": [{"member": "bare Cu(111)", "note": "1s of O in BuPO3H2, bonded to P, and to Cu of the surface; its sort is unchecked against measurements", "r²SCAN": 531.35, "RPBE": 531.29, "PBEsol": 531.34}, {"member": "bare Mo(110)", "note": "1s of O in BuPO3H2, bonded to P, and to 2 Mo of the surface; its sort is unchecked against measurements", "r²SCAN": 532.39, "RPBE": 532.31, "PBEsol": 532.45}, {"member": "bare Ru(0001)", "note": "1s of O in BuPO3H2, bonded to P, and to Ru of the surface; its sort is unchecked against measurements", "r²SCAN": 531.42, "RPBE": 531.35, "PBEsol": 531.43}], "agreement": {"margin": 0.1, "all methods": {"on_each_member's_sign": {"agree": 3, "disagree": 0}, "on_each_pair's_order": {"agree": 2, "disagree": 0, "too_close_to_tell": 1}}, "RPBE against r²SCAN": {"on_each_member's_sign": {"agree": 3, "disagree": 0}, "on_each_pair's_order": {"agree": 2, "disagree": 0, "too_close_to_tell": 1}, "mean_difference": -0.07, "mean_absolute_difference_as_percent_of_the_mean_size": 0.0, "mean_absolute_difference_in_changes_between_members_as_percent_of_their_mean_size": 1.9}, "PBEsol against r²SCAN": {"on_each_member's_sign": {"agree": 3, "disagree": 0}, "on_each_pair's_order": {"agree": 2, "disagree": 0, "too_close_to_tell": 1}, "mean_difference": 0.02, "mean_absolute_difference_as_percent_of_the_mean_size": 0.0, "mean_absolute_difference_in_changes_between_members_as_percent_of_their_mean_size": 6.7}}}, {"quantity": "shift from free BuPO3H2's O bonded to P, in eV", "methods_and_checks": ["Plane-wave PAW DFT in VASP 6.6.1, as the difference of total energies with and without a core hole, corrected on a surface for the hole's periodic images. Each functional takes the same structure, which r²SCAN+rVV10 in our DFT code relaxed, mostly from a learned potential's proposal. Each element's binding energies are tied to one measured line, so the functionals' agreement on their size shows little, and it's their changes between members that test them. The runs have a frozen core, and on our test molecules r²SCAN's 2p shifts of Al, Si, P and S were on average 6 to 7% larger than all-electron PySCF's, by up to 0.6 eV, and some metals' were off by as large a share or more. A small shift whose initial- and final-state parts nearly cancel can be off by a larger one. A member with unlike atoms of an element gives the sort that its note names. Unless the quantity names an element, that atom can be of another element from one member to the next, as the one that binds comes first. Outside metals each face has its own zero, its vacuum level, so a change of binding energy between faces includes that of their potentials, and spectra wouldn't show it as it stands. Members can differ in their site and coverage, and their own records have the known errors."], "members": [{"member": "bare Cu(111)", "note": "1s of O in BuPO3H2, bonded to P, and to Cu of the surface; counted from free BuPO3H2's O bonded to P; its sort is unchecked against measurements", "r²SCAN": -0.52, "RPBE": -0.71, "PBEsol": -0.56}, {"member": "bare Mo(110)", "note": "1s of O in BuPO3H2, bonded to P, and to 2 Mo of the surface; counted from free BuPO3H2's O bonded to P; its sort is unchecked against measurements", "r²SCAN": 0.31, "RPBE": 0.15, "PBEsol": 0.37}, {"member": "bare Ru(0001)", "note": "1s of O in BuPO3H2, bonded to P, and to Ru of the surface; counted from free BuPO3H2's O bonded to P; its sort is unchecked against measurements", "r²SCAN": -0.25, "RPBE": -0.39, "PBEsol": -0.22}], "agreement": {"margin": 0.1, "all methods": {"on_each_member's_sign": {"agree": 3, "disagree": 0}, "on_each_pair's_order": {"agree": 3, "disagree": 0}}, "RPBE against r²SCAN": {"on_each_member's_sign": {"agree": 3, "disagree": 0}, "on_each_pair's_order": {"agree": 3, "disagree": 0}, "mean_difference": -0.163, "mean_absolute_difference_as_percent_of_the_mean_size": 45.4, "mean_absolute_difference_in_changes_between_members_as_percent_of_their_mean_size": 6.0}, "PBEsol against r²SCAN": {"on_each_member's_sign": {"agree": 3, "disagree": 0}, "on_each_pair's_order": {"agree": 3, "disagree": 0}, "mean_difference": 0.0167, "mean_absolute_difference_as_percent_of_the_mean_size": 12.0, "mean_absolute_difference_in_changes_between_members_as_percent_of_their_mean_size": 12.0}}}, {"quantity": "C 1s binding energy from the Fermi level, in eV", "methods_and_checks": ["Plane-wave PAW DFT in VASP 6.6.1, as the difference of total energies with and without a core hole, corrected on a surface for the hole's periodic images. Each functional takes the same structure, which r²SCAN+rVV10 in our DFT code relaxed, mostly from a learned potential's proposal. Each element's binding energies are tied to one measured line, so the functionals' agreement on their size shows little, and it's their changes between members that test them. The runs have a frozen core, and on our test molecules r²SCAN's 2p shifts of Al, Si, P and S were on average 6 to 7% larger than all-electron PySCF's, by up to 0.6 eV, and some metals' were off by as large a share or more. A small shift whose initial- and final-state parts nearly cancel can be off by a larger one. A member with unlike atoms of an element gives the sort that its note names. Unless the quantity names an element, that atom can be of another element from one member to the next, as the one that binds comes first. Outside metals each face has its own zero, its vacuum level, so a change of binding energy between faces includes that of their potentials, and spectra wouldn't show it as it stands. Members can differ in their site and coverage, and their own records have the known errors."], "members": [{"member": "bare Cu(111)", "note": "1s of C in BuPO3H2, bonded to 2 H, C and P; its sort is unchecked against measurements", "r²SCAN": 285.12, "RPBE": 285.15, "PBEsol": 285.05}, {"member": "bare Mo(110)", "note": "1s of C in BuPO3H2, bonded to 2 H, C and P; its own record has a doubt; its sort is unchecked against measurements", "r²SCAN": 286.1, "RPBE": 286.12, "PBEsol": 286.06}, {"member": "bare Ru(0001)", "note": "1s of C in BuPO3H2, bonded to 2 H, C and P; its sort is unchecked against measurements", "r²SCAN": 285.02, "RPBE": 285.01, "PBEsol": 284.93}], "agreement": {"margin": 0.1, "all methods": {"on_each_member's_sign": {"agree": 3, "disagree": 0}, "on_each_pair's_order": {"agree": 2, "disagree": 0, "too_close_to_tell": 1}}, "RPBE against r²SCAN": {"on_each_member's_sign": {"agree": 3, "disagree": 0}, "on_each_pair's_order": {"agree": 2, "disagree": 0, "too_close_to_tell": 1}, "mean_difference": 0.0133, "mean_absolute_difference_as_percent_of_the_mean_size": 0.0, "mean_absolute_difference_in_changes_between_members_as_percent_of_their_mean_size": 3.7}, "PBEsol against r²SCAN": {"on_each_member's_sign": {"agree": 3, "disagree": 0}, "on_each_pair's_order": {"agree": 2, "disagree": 0, "too_close_to_tell": 1}, "mean_difference": -0.0667, "mean_absolute_difference_as_percent_of_the_mean_size": 0.0, "mean_absolute_difference_in_changes_between_members_as_percent_of_their_mean_size": 4.6}}}, {"quantity": "shift from free BuPO3H2's C bonded to 2 H, C and P, in eV", "methods_and_checks": ["Plane-wave PAW DFT in VASP 6.6.1, as the difference of total energies with and without a core hole, corrected on a surface for the hole's periodic images. Each functional takes the same structure, which r²SCAN+rVV10 in our DFT code relaxed, mostly from a learned potential's proposal. Each element's binding energies are tied to one measured line, so the functionals' agreement on their size shows little, and it's their changes between members that test them. The runs have a frozen core, and on our test molecules r²SCAN's 2p shifts of Al, Si, P and S were on average 6 to 7% larger than all-electron PySCF's, by up to 0.6 eV, and some metals' were off by as large a share or more. A small shift whose initial- and final-state parts nearly cancel can be off by a larger one. A member with unlike atoms of an element gives the sort that its note names. Unless the quantity names an element, that atom can be of another element from one member to the next, as the one that binds comes first. Outside metals each face has its own zero, its vacuum level, so a change of binding energy between faces includes that of their potentials, and spectra wouldn't show it as it stands. Members can differ in their site and coverage, and their own records have the known errors."], "members": [{"member": "bare Cu(111)", "note": "1s of C in BuPO3H2, bonded to 2 H, C and P; counted from free BuPO3H2's C bonded to 2 H, C and P; its sort is unchecked against measurements", "r²SCAN": -0.88, "RPBE": -1.03, "PBEsol": -0.94}, {"member": "bare Mo(110)", "note": "1s of C in BuPO3H2, bonded to 2 H, C and P; counted from free BuPO3H2's C bonded to 2 H, C and P; its own record has a doubt; its sort is unchecked against measurements", "r²SCAN": -0.12, "RPBE": -0.22, "PBEsol": -0.12}, {"member": "bare Ru(0001)", "note": "1s of C in BuPO3H2, bonded to 2 H, C and P; counted from free BuPO3H2's C bonded to 2 H, C and P; its sort is unchecked against measurements", "r²SCAN": -0.78, "RPBE": -0.91, "PBEsol": -0.81}], "agreement": {"margin": 0.1, "all methods": {"on_each_member's_sign": {"agree": 3, "disagree": 0}, "on_each_pair's_order": {"agree": 2, "disagree": 0, "too_close_to_tell": 1}}, "RPBE against r²SCAN": {"on_each_member's_sign": {"agree": 3, "disagree": 0}, "on_each_pair's_order": {"agree": 2, "disagree": 0, "too_close_to_tell": 1}, "mean_difference": -0.127, "mean_absolute_difference_as_percent_of_the_mean_size": 21.3, "mean_absolute_difference_in_changes_between_members_as_percent_of_their_mean_size": 6.6}, "PBEsol against r²SCAN": {"on_each_member's_sign": {"agree": 3, "disagree": 0}, "on_each_pair's_order": {"agree": 2, "disagree": 0, "too_close_to_tell": 1}, "mean_difference": -0.03, "mean_absolute_difference_as_percent_of_the_mean_size": 5.1, "mean_absolute_difference_in_changes_between_members_as_percent_of_their_mean_size": 7.9}}}, {"quantity": "shift from free BuPO3H2's O bonded to H and P, in eV", "methods_and_checks": ["Plane-wave PAW DFT in VASP 6.6.1, as the difference of total energies with and without a core hole, corrected on a surface for the hole's periodic images. Each functional takes the same structure, which r²SCAN+rVV10 in our DFT code relaxed, mostly from a learned potential's proposal. Each element's binding energies are tied to one measured line, so the functionals' agreement on their size shows little, and it's their changes between members that test them. The runs have a frozen core, and on our test molecules r²SCAN's 2p shifts of Al, Si, P and S were on average 6 to 7% larger than all-electron PySCF's, by up to 0.6 eV, and some metals' were off by as large a share or more. A small shift whose initial- and final-state parts nearly cancel can be off by a larger one. A member with unlike atoms of an element gives the sort that its note names. Unless the quantity names an element, that atom can be of another element from one member to the next, as the one that binds comes first. Outside metals each face has its own zero, its vacuum level, so a change of binding energy between faces includes that of their potentials, and spectra wouldn't show it as it stands. Members can differ in their site and coverage, and their own records have the known errors."], "members": [{"member": "bare Cu(111)", "note": "1s of O in BuPO3H2, bonded to H and P; counted from free BuPO3H2's O bonded to H and P; its sort is unchecked against measurements", "r²SCAN": -1.59, "RPBE": -1.73, "PBEsol": -1.61}, {"member": "bare Mo(110)", "note": "1s of O in BuPO3H2, bonded to H and P; counted from free BuPO3H2's O bonded to H and P; its sort is unchecked against measurements", "r²SCAN": -1.58, "RPBE": -1.69, "PBEsol": -1.52}, {"member": "bare Ru(0001)", "note": "1s of O in BuPO3H2, bonded to H and P; counted from free BuPO3H2's O bonded to H and P; its sort is unchecked against measurements", "r²SCAN": -1.45, "RPBE": -1.56, "PBEsol": -1.42}], "agreement": {"margin": 0.1, "all methods": {"on_each_member's_sign": {"agree": 3, "disagree": 0}, "on_each_pair's_order": {"agree": 1, "disagree": 0, "too_close_to_tell": 2}}, "RPBE against r²SCAN": {"on_each_member's_sign": {"agree": 3, "disagree": 0}, "on_each_pair's_order": {"agree": 2, "disagree": 0, "too_close_to_tell": 1}, "mean_difference": -0.12, "mean_absolute_difference_as_percent_of_the_mean_size": 7.8, "mean_absolute_difference_in_changes_between_members_as_percent_of_their_mean_size": null}, "PBEsol against r²SCAN": {"on_each_member's_sign": {"agree": 3, "disagree": 0}, "on_each_pair's_order": {"agree": 1, "disagree": 0, "too_close_to_tell": 2}, "mean_difference": 0.0233, "mean_absolute_difference_as_percent_of_the_mean_size": 2.4, "mean_absolute_difference_in_changes_between_members_as_percent_of_their_mean_size": null}}}, {"quantity": "shift from free BuPO3H2's C bonded to 2 H and 2 C, in eV", "methods_and_checks": ["Plane-wave PAW DFT in VASP 6.6.1, as the difference of total energies with and without a core hole, corrected on a surface for the hole's periodic images. Each functional takes the same structure, which r²SCAN+rVV10 in our DFT code relaxed, mostly from a learned potential's proposal. Each element's binding energies are tied to one measured line, so the functionals' agreement on their size shows little, and it's their changes between members that test them. The runs have a frozen core, and on our test molecules r²SCAN's 2p shifts of Al, Si, P and S were on average 6 to 7% larger than all-electron PySCF's, by up to 0.6 eV, and some metals' were off by as large a share or more. A small shift whose initial- and final-state parts nearly cancel can be off by a larger one. A member with unlike atoms of an element gives the sort that its note names. Unless the quantity names an element, that atom can be of another element from one member to the next, as the one that binds comes first. Outside metals each face has its own zero, its vacuum level, so a change of binding energy between faces includes that of their potentials, and spectra wouldn't show it as it stands. Members can differ in their site and coverage, and their own records have the known errors."], "members": [{"member": "bare Cu(111)", "note": "1s of C in BuPO3H2, bonded to 2 H and 2 C; counted from free BuPO3H2's C bonded to 2 H and 2 C (the mean of 2 such atoms, at 290.74 eV in r²SCAN, which lie from 290.71 to 290.77); its sort is unchecked against measurements", "r²SCAN": -1.2, "RPBE": -1.33, "PBEsol": -1.26}, {"member": "bare Mo(110)", "note": "1s of C in BuPO3H2, bonded to 2 H and 2 C; the mean of 1 at -1.13 and 1 at -0.31 in r²SCAN; counted from free BuPO3H2's C bonded to 2 H and 2 C (the one at 290.71 eV in r²SCAN, 1.52 and 1.52 Å from its heavy neighbours) and free BuPO3H2's C bonded to 2 H and 2 C (the one at 290.77 eV in r²SCAN, 1.52 and 1.53 Å from its heavy neighbours); its sort is unchecked against measurements", "r²SCAN": -0.72, "RPBE": -0.81, "PBEsol": -0.73}, {"member": "bare Ru(0001)", "note": "1s of C in BuPO3H2, bonded to 2 H and 2 C; counted from free BuPO3H2's C bonded to 2 H and 2 C (the mean of 2 such atoms, at 290.74 eV in r²SCAN, which lie from 290.71 to 290.77); its sort is unchecked against measurements", "r²SCAN": -1.19, "RPBE": -1.32, "PBEsol": -1.23}], "agreement": {"margin": 0.1, "all methods": {"on_each_member's_sign": {"agree": 3, "disagree": 0}, "on_each_pair's_order": {"agree": 2, "disagree": 0, "too_close_to_tell": 1}}, "RPBE against r²SCAN": {"on_each_member's_sign": {"agree": 3, "disagree": 0}, "on_each_pair's_order": {"agree": 2, "disagree": 0, "too_close_to_tell": 1}, "mean_difference": -0.117, "mean_absolute_difference_as_percent_of_the_mean_size": 11.3, "mean_absolute_difference_in_changes_between_members_as_percent_of_their_mean_size": 8.3}, "PBEsol against r²SCAN": {"on_each_member's_sign": {"agree": 3, "disagree": 0}, "on_each_pair's_order": {"agree": 2, "disagree": 0, "too_close_to_tell": 1}, "mean_difference": -0.0367, "mean_absolute_difference_as_percent_of_the_mean_size": 3.5, "mean_absolute_difference_in_changes_between_members_as_percent_of_their_mean_size": 10.4}}}, {"quantity": "shift from free BuPO3H2's C bonded to 3 H and C, in eV", "methods_and_checks": ["Plane-wave PAW DFT in VASP 6.6.1, as the difference of total energies with and without a core hole, corrected on a surface for the hole's periodic images. Each functional takes the same structure, which r²SCAN+rVV10 in our DFT code relaxed, mostly from a learned potential's proposal. Each element's binding energies are tied to one measured line, so the functionals' agreement on their size shows little, and it's their changes between members that test them. The runs have a frozen core, and on our test molecules r²SCAN's 2p shifts of Al, Si, P and S were on average 6 to 7% larger than all-electron PySCF's, by up to 0.6 eV, and some metals' were off by as large a share or more. A small shift whose initial- and final-state parts nearly cancel can be off by a larger one. A member with unlike atoms of an element gives the sort that its note names. Unless the quantity names an element, that atom can be of another element from one member to the next, as the one that binds comes first. Outside metals each face has its own zero, its vacuum level, so a change of binding energy between faces includes that of their potentials, and spectra wouldn't show it as it stands. Members can differ in their site and coverage, and their own records have the known errors."], "members": [{"member": "bare Cu(111)", "note": "1s of C in BuPO3H2, bonded to 3 H and C; counted from free BuPO3H2's C bonded to 3 H and C; its sort is unchecked against measurements", "r²SCAN": -1.25, "RPBE": -1.38, "PBEsol": -1.31}, {"member": "bare Mo(110)", "note": "1s of C in BuPO3H2, bonded to 3 H and C; counted from free BuPO3H2's C bonded to 3 H and C; its sort is unchecked against measurements", "r²SCAN": -1.26, "RPBE": -1.37, "PBEsol": -1.26}, {"member": "bare Ru(0001)", "note": "1s of C in BuPO3H2, bonded to 3 H and C; counted from free BuPO3H2's C bonded to 3 H and C; its sort is unchecked against measurements", "r²SCAN": -1.29, "RPBE": -1.42, "PBEsol": -1.33}], "agreement": {"margin": 0.1, "all methods": {"on_each_member's_sign": {"agree": 3, "disagree": 0}, "on_each_pair's_order": {"agree": 0, "disagree": 0, "too_close_to_tell": 3}}, "RPBE against r²SCAN": {"on_each_member's_sign": {"agree": 3, "disagree": 0}, "on_each_pair's_order": {"agree": 0, "disagree": 0, "too_close_to_tell": 3}, "mean_difference": -0.123, "mean_absolute_difference_as_percent_of_the_mean_size": 9.7, "mean_absolute_difference_in_changes_between_members_as_percent_of_their_mean_size": null}, "PBEsol against r²SCAN": {"on_each_member's_sign": {"agree": 3, "disagree": 0}, "on_each_pair's_order": {"agree": 0, "disagree": 0, "too_close_to_tell": 3}, "mean_difference": -0.0333, "mean_absolute_difference_as_percent_of_the_mean_size": 2.6, "mean_absolute_difference_in_changes_between_members_as_percent_of_their_mean_size": null}}}, {"quantity": "shift from the substrate's own line, of a surface atom that the species has changed, in eV", "methods_and_checks": ["Plane-wave PAW DFT in VASP 6.6.1, as the difference of total energies with and without a core hole, corrected on a surface for the hole's periodic images. Each functional takes the same structure, which r²SCAN+rVV10 in our DFT code relaxed, mostly from a learned potential's proposal. Each element's binding energies are tied to one measured line, so the functionals' agreement on their size shows little, and it's their changes between members that test them. The runs have a frozen core, and on our test molecules r²SCAN's 2p shifts of Al, Si, P and S were on average 6 to 7% larger than all-electron PySCF's, by up to 0.6 eV, and some metals' were off by as large a share or more. A small shift whose initial- and final-state parts nearly cancel can be off by a larger one. A member with unlike atoms of an element gives the sort that its note names. Unless the quantity names an element, that atom can be of another element from one member to the next, as the one that binds comes first. Outside metals each face has its own zero, its vacuum level, so a change of binding energy between faces includes that of their potentials, and spectra wouldn't show it as it stands. Members can differ in their site and coverage, and their own records have the known errors."], "members": [{"member": "bare Cu(111)", "note": "2p3/2 of surface Cu bonded to 9 Cu, and to O of the species; its sort is unchecked against measurements", "r²SCAN": -0.4, "RPBE": -0.41, "PBEsol": -0.4}, {"member": "bare Mo(110)", "note": "3d5/2 of surface Mo bonded to 10 Mo, and to O of the species; its sort is unchecked against measurements", "r²SCAN": -0.13, "RPBE": -0.14, "PBEsol": -0.12}, {"member": "bare Ru(0001)", "note": "3d5/2 of surface Ru bonded to 9 Ru, and to O of the species; its sort is unchecked against measurements", "r²SCAN": -0.14, "RPBE": -0.14, "PBEsol": -0.11}], "agreement": {"margin": 0.1, "all methods": {"on_each_member's_sign": {"agree": 3, "disagree": 0}, "on_each_pair's_order": {"agree": 2, "disagree": 0, "too_close_to_tell": 1}}, "RPBE against r²SCAN": {"on_each_member's_sign": {"agree": 3, "disagree": 0}, "on_each_pair's_order": {"agree": 2, "disagree": 0, "too_close_to_tell": 1}, "mean_difference": -0.00667, "mean_absolute_difference_as_percent_of_the_mean_size": 3.0, "mean_absolute_difference_in_changes_between_members_as_percent_of_their_mean_size": 3.7}, "PBEsol against r²SCAN": {"on_each_member's_sign": {"agree": 3, "disagree": 0}, "on_each_pair's_order": {"agree": 2, "disagree": 0, "too_close_to_tell": 1}, "mean_difference": 0.0133, "mean_absolute_difference_as_percent_of_the_mean_size": 6.0, "mean_absolute_difference_in_changes_between_members_as_percent_of_their_mean_size": 11.1}}}]}